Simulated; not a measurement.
{"material": "amorphous SiO₂/largely crystalline HfO₂ with an oxide layer of 75% P and 25% Y", "family": "dipole layers between amorphous silica and largely crystalline hafnia", "design": {"dopant": "P", "codopant": "Y", "share": 25}, "added_cations_1e14_per_cm2": {"P": 5.44, "Y": 1.81}, "method": "Learned potentials made this structure. NEP89 quenched the two films, and PET-MAD relaxed them, and then, with every mass set to 25 u, melted the middle of the stack at 5000 K, held it at 3200 K for 4.5 ps, cooled it to 1400 K in 9 ps and then to 100 K, and relaxed it. r²SCAN at 500 eV (PAW, Γ point, dipole correction) then relaxed it for up to 12 steps, towards 0.12 eV/Å. Atoms tagged 0 stayed where the potentials put them, and those tagged 2 moved as one body. The undoped stacks' and crystalline oxides' values were calculated beforehand in the DFT code, with the same PAW files. A threshold shift is the vacuum step of a blank, which is the same stack with a layer of HfO₂, less this stack's. Each film's order is measured by the strongest Bragg peak of its outermost 12 cations, which is 1 in a perfect crystal. With only that many atoms, even a glass has a sizeable peak by chance. They are mostly atoms that are held during the melt, so either film can be less ordered nearer the layer. A cell counts only if a chain of bonds to oxygen joins the silica to the hafnia. By our own rule, a bond is within 1.25 times the sum of two covalent radii, or 3.1 Å for Ag, Cd, Hg, Tl, Pb, Bi and Po. This test wasn't applied to the blank's cells, or to those of the check against measurements. In trials with P alone, no chain of bonds joined the silica to the hafnia in 3 of 16 cells. The shift of such a cell is that of two separate faces with the oxide between them, and not of a bonded gate stack.", "check_against_measurements": "This method missed its check: for six elements, differences between mean shifts were 0.32 V off, where 0.25 was allowed and predicting no change gives 0.44. That supports a large change's direction, and not its size. The other quantities are unchecked. No measured shift was compared for P. Measured with Y alone, in other stacks: −0.14 V for 0.1 nm of its oxide, and −0.22 V for 0.7 nm (Zheng et al., IEEE Transactions on Electron Devices, 2022).", "limits": "There is no silicon channel, gate metal or fixed charge, and the layer was put at the interface by hand. The potentials have no explicit long-range electrostatics. PET-MAD's energies favour large dipoles more than r²SCAN's do, so it probably exaggerates differences between layers. The slab's free faces can set its gap. The melt's height is fixed by an assumed volume for each oxide, which the added thickness mostly repeats.", "zero_of_the_shifts": "The blank only adds HfO₂ to HfO₂, which should shift nothing, yet its vacuum step lies 0.26 ± 0.05 V from that of the stack with no layer, for an unknown cause. So the zero of these shifts is unsure by about that much, and those from the blank were mostly more negative than the measured ones.", "threshold_shift_of_all_cells_V": {"mean": -0.42, "standard_error": 0.111, "cells": 114, "mean_from_the_stack_with_no_layer": -0.139}, "r2SCAN": {"vacuum_step_hafnia_less_silica_eV": -2.249, "slab_gap_eV": 3.54, "highest_filled_state_shares": {"Si": 0.0, "O": 0.93, "Hf": 0.02, "P": 0.05, "Y": 0.0}, "lowest_empty_state_shares": {"Si": 0.0, "O": 0.4, "Hf": 0.6, "P": 0.0, "Y": 0.0}, "threshold_shift_V": 0.644, "largest_force_left_eV_per_angstrom": 0.103, "dopants": {"P": {"effective_coordination_number": 3.91, "oxygen_bond_angstrom": 1.535, "share_of_its_oxygens_on_Si": 0.04, "share_of_its_oxygens_on_Hf": 0.71}, "Y": {"effective_coordination_number": 4.26, "oxygen_bond_angstrom": 2.192, "share_of_its_oxygens_on_Si": 0.44, "share_of_its_oxygens_on_Hf": 0.0}}, "strongest_Bragg_peak_of_the_outermost": {"Hf": 1.0, "Si": 0.43}, "fewest_bonds_to_cut_to_part_the_films": 5, "Si_O_Si_bridges": 46, "oxygens_on_one_Si": 4, "O_O_bonds": 0}, "structure_from_the_learned_potentials": {"cell_angstrom": [10.5, 10.5, 30.0], "elements": "Si Si O O Si O O Si O Si Si Si O O O O Si Si O O O O Si O O O O O Si O Si O O O O O Si O Si O Si O O O O O O O O O Si O Si Si Si Si O Si O O O O O Si Si O O O O O O Si O Hf O Hf O O O O O O O O O Hf O Hf Hf O O O O O O Hf Hf O Hf Hf O O O O O O Hf Hf O Hf Hf Hf O O Hf O Hf O O Hf O Hf O O Hf Hf O Hf O O O O O O Hf O O O O Hf O Hf O O O P O O O O P Y O P O Y O O O O O O P O O P O P O O", "tags": "01100001000110100010110101011010010101101011100000010111000111101101010122212111112121121221121211112112222111212221222222221211222111221122111111111111111111111111111111", "positions_angstrom": [[4.136, 7.156, 6.264], [7.35, 10.146, 12.049], [9.753, 3.042, 12.872], [8.192, 3.64, 8.583], [0.783, 10.255, 5.916], [3.46, 0.611, 8.949], [5.888, 6.121, 8.483], [4.019, 6.51, 11.521], [10.328, 5.417, 7.861], [1.398, 2.364, 6.41], [1.23, 7.497, 5.836], [6.684, 7.344, 12.786], [8.406, 9.388, 11.032], [1.045, 3.868, 5.986], [2.564, 2.881, 9.962], [9.166, 0.664, 8.782], [3.33, 0.616, 7.341], [4.938, 7.411, 8.88], [5.22, 6.648, 12.597], [4.761, 0.127, 6.802], [4.858, 2.286, 13.149], [9.448, 5.438, 13.684], [5.347, 4.935, 7.461], [3.431, 0.874, 11.492], [4.253, 4.158, 8.37], [6.71, 8.953, 12.98], [7.31, 9.97, 7.018], [1.313, 6.512, 9.825], [8.992, 7.859, 10.902], [4.71, 5.647, 6.145], [8.672, 3.515, 10.144], [0.608, 2.029, 7.791], [0.932, 1.259, 5.281], [1.102, 0.667, 10.043], [3.703, 7.352, 7.823], [3.91, 5.019, 10.903], [5.804, 9.42, 7.086], [5.063, 2.692, 10.503], [9.921, 4.634, 12.395], [8.168, 1.87, 6.636], [10.497, 1.482, 9.185], [9.794, 10.191, 6.513], [8.222, 0.747, 12.87], [6.063, 0.441, 11.461], [2.591, 7.017, 12.076], [0.265, 6.257, 5.392], [1.03, 7.616, 7.465], [5.348, 8.243, 6.018], [2.071, 10.156, 6.935], [5.714, 8.797, 8.59], [7.937, 3.423, 7.009], [10.07, 2.714, 10.092], [8.584, 0.428, 7.26], [2.613, 1.248, 10.164], [3.959, 3.726, 9.919], [1.159, 6.585, 11.45], [6.418, 3.913, 6.832], [10.377, 4.962, 6.299], [2.784, 7.264, 5.408], [4.452, 7.54, 10.371], [10.379, 7.569, 11.741], [9.095, 4.859, 10.966], [7.509, 3.028, 14.072], [0.256, 6.779, 8.63], [4.912, 1.578, 11.717], [7.729, 7.018, 11.582], [2.973, 2.084, 6.712], [9.434, 7.495, 9.347], [0.846, 8.879, 5.065], [0.93, 5.084, 12.029], [8.918, 4.305, 6.054], [8.215, 2.374, 12.782], [3.622, 0.34, 24.871], [10.242, 7.337, 23.407], [6.108, 2.088, 23.107], [8.326, 9.353, 17.561], [6.106, 5.587, 23.114], [1.33, 9.199, 17.652], [7.834, 7.956, 16.182], [7.714, 2.755, 11.243], [1.507, 8.874, 15.059], [0.923, 9.143, 20.026], [0.856, 9.086, 23.115], [7.566, 7.613, 20.896], [0.854, 5.588, 23.12], [9.23, 9.104, 20.712], [0.244, 3.531, 16.526], [2.329, 2.088, 24.499], [0.804, 0.442, 18.772], [8.87, 3.836, 24.876], [8.831, 2.093, 22.911], [4.98, 0.848, 18.625], [10.129, 0.38, 21.374], [3.584, 2.095, 22.915], [2.45, 0.672, 20.071], [10.241, 3.838, 23.404], [8.736, 5.869, 20.804], [9.831, 9.562, 16.269], [0.688, 7.355, 18.744], [4.101, 1.746, 20.187], [6.106, 9.087, 23.112], [7.541, 10.311, 20.762], [9.728, 3.845, 21.176], [3.582, 9.086, 22.918], [3.62, 3.837, 24.873], [8.828, 5.587, 22.919], [2.328, 5.586, 24.504], [2.833, 9.071, 20.828], [7.045, 2.571, 20.452], [8.921, 1.846, 20.746], [2.328, 9.086, 24.502], [0.842, 3.982, 19.429], [8.87, 0.34, 24.866], [8.869, 7.337, 24.877], [7.577, 9.086, 24.5], [6.487, 8.621, 18.515], [10.245, 0.338, 23.398], [6.429, 3.836, 24.925], [3.579, 5.587, 22.917], [7.579, 2.088, 24.496], [3.619, 7.337, 24.872], [4.994, 0.338, 23.401], [6.431, 0.339, 24.925], [1.179, 3.836, 24.931], [3.562, 5.716, 20.777], [7.577, 5.586, 24.502], [4.085, 8.897, 19.343], [4.746, 8.384, 17.478], [1.182, 0.338, 24.925], [1.179, 7.34, 24.935], [6.429, 7.338, 24.928], [10.347, 2.243, 19.347], [5.574, 7.011, 16.219], [2.218, 7.113, 20.426], [4.991, 3.837, 23.4], [8.831, 9.084, 22.917], [2.411, 4.043, 20.61], [10.079, 7.292, 21.344], [0.857, 2.089, 23.112], [4.992, 7.335, 23.401], [5.394, 2.073, 16.435], [6.088, 8.941, 20.485], [4.235, 5.8, 18.841], [9.26, 8.044, 18.879], [4.896, 10.107, 16.517], [5.618, 0.81, 17.208], [2.074, 2.827, 18.107], [0.895, 1.118, 16.862], [7.551, 5.43, 16.288], [7.067, 6.655, 14.216], [7.021, 6.751, 15.767], [8.98, 4.139, 15.228], [1.84, 5.472, 18.217], [6.158, 3.764, 20.065], [5.198, 3.294, 18.999], [4.407, 3.215, 14.981], [3.716, 4.826, 16.518], [7.117, 0.509, 17.291], [4.792, 0.169, 21.234], [9.328, 0.041, 18.985], [0.299, 7.283, 16.737], [5.087, 3.964, 21.24], [0.659, 8.732, 16.232], [3.115, 7.218, 17.199], [10.106, 5.603, 19.306], [1.423, 2.555, 16.684], [2.413, 2.609, 15.54], [3.265, 5.732, 17.61], [7.018, 5.003, 19.905], [4.757, 7.431, 21.316]]}, "structure_after_r2SCAN": {"cell_angstrom": [10.5, 10.5, 30.0], "elements": "Si Si O O Si O O Si O Si Si Si O O O O Si Si O O O O Si O O O O O Si O Si O O O O O Si O Si O Si O O O O O O O O O Si O Si Si Si Si O Si O O O O O Si Si O O O O O O Si O Hf O Hf O O O O O O O O O Hf O Hf Hf O O O O O O Hf Hf O Hf Hf O O O O O O Hf Hf O Hf Hf Hf O O Hf O Hf O O Hf O Hf O O Hf Hf O Hf O O O O O O Hf O O O O Hf O Hf O O O P O O O O P Y O P O Y O O O O O O P O O P O P O O", "tags": "01100001000110100010110101011010010101101011100000010111000111101101010122212111112121121221121211112112222111212221222222221211222111221122111111111111111111111111111111", "positions_angstrom": [[4.136, 7.156, 6.264], [7.388, 10.062, 12.016], [9.73, 2.922, 12.854], [8.192, 3.64, 8.583], [0.783, 10.255, 5.916], [3.46, 0.611, 8.949], [5.888, 6.121, 8.483], [4.083, 6.416, 11.524], [10.328, 5.417, 7.861], [1.398, 2.364, 6.41], [1.23, 7.497, 5.836], [6.76, 7.254, 12.684], [8.578, 9.368, 11.119], [1.045, 3.868, 5.986], [2.594, 2.856, 10.012], [9.166, 0.664, 8.782], [3.33, 0.616, 7.341], [4.938, 7.411, 8.88], [5.295, 6.549, 12.6], [4.761, 0.127, 6.802], [5.258, 2.096, 12.93], [9.774, 5.277, 13.735], [5.347, 4.935, 7.461], [3.511, 0.808, 11.462], [4.253, 4.158, 8.37], [6.758, 8.855, 12.945], [7.31, 9.97, 7.018], [1.345, 6.486, 9.79], [9.063, 7.821, 10.892], [4.71, 5.647, 6.145], [8.67, 3.489, 10.131], [0.608, 2.029, 7.791], [0.932, 1.259, 5.281], [1.107, 0.662, 10.057], [3.703, 7.352, 7.823], [4.044, 4.91, 10.932], [5.804, 9.42, 7.086], [5.126, 2.557, 10.329], [10.014, 4.508, 12.355], [8.168, 1.87, 6.636], [10.508, 1.47, 9.181], [9.794, 10.191, 6.513], [8.08, 0.734, 12.92], [6.152, 0.238, 11.216], [2.632, 6.856, 12.077], [0.265, 6.257, 5.392], [1.03, 7.616, 7.465], [5.348, 8.243, 6.018], [2.071, 10.156, 6.935], [5.714, 8.797, 8.59], [7.937, 3.423, 7.009], [10.078, 2.709, 10.087], [8.584, 0.428, 7.26], [2.627, 1.22, 10.181], [4.012, 3.653, 9.896], [1.21, 6.459, 11.409], [6.418, 3.913, 6.832], [10.377, 4.962, 6.299], [2.784, 7.264, 5.408], [4.475, 7.476, 10.387], [10.408, 7.406, 11.748], [9.07, 4.8, 11.026], [7.529, 3.131, 14.037], [0.256, 6.779, 8.63], [5.046, 1.41, 11.515], [7.728, 7.0, 11.409], [2.973, 2.084, 6.712], [9.468, 7.516, 9.333], [0.846, 8.879, 5.065], [0.995, 4.911, 11.866], [8.918, 4.305, 6.054], [8.138, 2.35, 12.749], [4.366, 0.177, 24.474], [10.986, 7.175, 23.011], [6.852, 1.925, 22.711], [8.994, 9.207, 17.146], [6.85, 5.424, 22.718], [1.979, 9.134, 17.19], [8.45, 7.778, 15.804], [7.699, 2.701, 11.201], [2.174, 8.812, 14.603], [1.621, 8.984, 19.566], [1.601, 8.923, 22.718], [8.314, 7.488, 20.469], [1.598, 5.426, 22.724], [9.968, 8.926, 20.282], [0.87, 3.458, 16.341], [3.073, 1.926, 24.103], [1.512, 0.351, 18.337], [9.615, 3.674, 24.479], [9.575, 1.93, 22.515], [5.704, 0.688, 18.323], [10.876, 0.202, 20.98], [4.328, 1.932, 22.519], [3.144, 0.512, 19.714], [10.986, 3.675, 23.008], [9.477, 5.707, 20.398], [10.455, 9.394, 15.807], [1.425, 7.213, 18.25], [4.773, 1.634, 19.848], [6.851, 8.924, 22.716], [8.287, 10.19, 20.387], [10.507, 3.723, 20.789], [4.327, 8.923, 22.522], [4.364, 3.674, 24.477], [9.573, 5.424, 22.522], [3.072, 5.424, 24.108], [3.458, 8.951, 20.482], [7.76, 2.441, 20.063], [9.581, 1.586, 20.337], [3.072, 8.923, 24.106], [1.501, 3.808, 19.08], [9.615, 0.177, 24.469], [9.613, 7.175, 24.481], [8.321, 8.923, 24.104], [7.148, 8.556, 18.154], [10.989, 0.175, 23.002], [7.173, 3.674, 24.529], [4.323, 5.424, 22.521], [8.323, 1.926, 24.099], [4.363, 7.174, 24.476], [5.739, 0.175, 23.004], [7.176, 0.177, 24.529], [1.923, 3.673, 24.535], [4.266, 5.568, 20.396], [8.321, 5.423, 24.106], [4.763, 8.775, 19.071], [5.346, 8.354, 17.195], [1.926, 0.176, 24.529], [1.923, 7.177, 24.538], [7.173, 7.175, 24.531], [10.967, 2.088, 18.964], [6.145, 6.95, 16.038], [2.935, 6.972, 20.092], [5.735, 3.674, 23.004], [9.575, 8.921, 22.521], [3.152, 3.845, 20.205], [10.81, 7.13, 20.95], [1.601, 1.927, 22.716], [5.736, 7.173, 23.005], [5.998, 1.995, 16.183], [6.802, 8.806, 20.138], [4.963, 5.688, 18.477], [9.982, 7.902, 18.426], [5.536, 10.028, 16.175], [6.285, 0.709, 16.876], [2.695, 2.512, 17.804], [1.433, 1.028, 16.406], [8.032, 5.295, 16.081], [7.379, 6.467, 13.977], [7.543, 6.606, 15.509], [9.392, 3.873, 15.168], [2.559, 5.272, 17.88], [6.864, 3.624, 19.684], [5.886, 3.167, 18.632], [5.17, 3.208, 14.676], [4.41, 4.822, 16.137], [7.789, 0.402, 16.884], [5.524, 0.066, 20.874], [10.027, -0.116, 18.578], [1.033, 7.172, 16.275], [5.812, 3.808, 20.871], [1.325, 8.643, 15.771], [3.686, 7.148, 16.997], [10.815, 5.467, 18.887], [2.039, 2.444, 16.339], [3.05, 2.616, 15.248], [3.959, 5.641, 17.284], [7.722, 4.862, 19.534], [5.547, 7.213, 20.935]]}, "notes_on_the_results": {"note": "This is one small cell. Its step scatters from cell to cell by 0.6 to 1.2 V, depending on the layer, so only the mean of many is a prediction. A state's shares are as the DFT code divides it among the atoms, and another division would give other shares. In 26 of the 114 cells in the mean, cutting 3 bonds or fewer would part the two films. The other 88 have a mean shift of −0.44 ± 0.13 V."}, "run_times": ["melt and quench of 2 cells with the learned potential PET-MAD, 64 runs (170 atoms): 2,610 to 5,539 s each on 4 vCPUs (AMD EPYC, Intel Xeon).", "r²SCAN relaxation, 128 runs (170 atoms): 126 to 662 s each on 16 vCPUs (AMD EPYC, Intel Xeon).", "HSE06 single point, 3 runs (170 atoms): 481 to 887 s each on 16 vCPUs (AMD EPYC, Intel Xeon)."]}